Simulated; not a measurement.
{"formula": "FrTi3F9", "space_group": "C2/m", "property": "magnetic ground state among collinear orders", "method": {"name": "r²SCAN+U (U = 1.4 eV on Ti)", "program": "dft", "known_error": "On oxides and halides with a U in our tests, it told rightly whether a magnet has a net moment or is an antiferromagnet in 158 of 184, missed measured ordered moments by 0.3 μB on average, and gave an order to 10 of 11 that really have none."}, "notes": ["The moments are spins alone, and a site's is that within a sphere whose radius is about 0.4 of its atom's shortest bond.", "A label such as Ti1 counts that element's sites, in the structure's order.", "The values with spin–orbit coupling rest on a further run, with no atom moved and the spins started along c. All the others leave it out.", "The polarisation is averaged over about 0.1 eV.", "Nearly all the compounds of Fr from which the hull is built are copies of like elements' compounds, so a missing competing phase is likelier than usual.", "A U can give moments to a compound with one d electron that really has none, as it does the metal SrVO₃, and VO₂, whose ions really pair.", "With a U, an order of the d orbitals can distort a crystal far more than it really does."], "caution": "Some of these results are doubtful; see the notes after them.", "values": {"magnetic_order": "ferromagnetic", "kind_of_order_is_decided_in_this_method": false, "net_moment_μB_per_formula_unit": 4.0, "magnetisation_T": 0.23, "site_moments_μB": {"Ti1": 0.99, "Ti2": 0.93}, "spin_polarisation_at_fermi_level_percent": 100, "whole_band_gap_of_the_insulating_spin_eV": 7.51, "with_spin_orbit": {"sizes_of_spin_moments_μB": {"Ti": 0.95}, "net_spin_moment_μB_per_formula_unit": 4.0}, "without_it_on_the_same_k_points": {"sizes_of_spin_moments_μB": {"Ti": 0.95}, "net_spin_moment_μB_per_formula_unit": 4.0}, "list_of_orders": [{"order": "parallel spins", "energy_meV_per_magnetic_atom": 0}, {"order": "spins opposed in half of the Ti1–Ti2 pairs at 3.86 Å, none of the Ti2–Ti2 pairs at 3.87 Å, none of the Ti1–Ti1 pairs at 3.97 Å and all of the Ti2–Ti2 pairs at 6.68 Å", "energy_meV_per_magnetic_atom": 2.5}, {"order": "spins opposed in all of the Ti1–Ti2 pairs at 3.86 Å, none of the Ti2–Ti2 pairs at 3.87 Å, none of the Ti1–Ti1 pairs at 3.97 Å and none of the Ti2–Ti2 pairs at 6.68 Å", "energy_meV_per_magnetic_atom": 6.6}]}, "structure": {"cell": {"a": 7.734, "b": 13.357, "c": 3.971, "beta": 90.89}, "sites": [["Fr", "2a", 0, 0, 0], ["Ti", "2d", 0, 0.5, 0.5], ["Ti", "4f", 0.25, 0.25, 0.5], ["F", "2b", 0, 0.5, 0], ["F", "4e", 0.25, 0.25, 0], ["F", "4h", 0, 0.204, 0.5], ["F", "8j", 0.1987, 0.3985, 0.506]], "relaxed_in": "r²SCAN+U (U = 1.4 eV on Ti)", "starting_structure": "a guess, made by putting other elements into another crystal's structure, with its cell estimated from like compounds, by learned potentials and a fit to DFT's volumes"}, "ground_state": {"method": "r²SCAN+U", "program": "dft", "energy_above_hull_meV_per_atom": 0}, "notes_on_the_results": {"notes": ["By their coarse meshes of k-points, the list's energies can be several meV off.", "The crystal's relaxation began in space group P6/mmm with 13 atoms in the primitive cell, and didn't keep that symmetry.", "The magnetic order is undecided, since the lowest states are too close to rank with confidence. One of them has opposed spins and no net moment, and the values are for another. The pairs that F bridges at over 140° are Ti–F–Ti at 3.86 Å (143 to 145°) and 3.97 Å (180°).", "This is the lowest state found from 11 collinear starts. The list's distances and energies, per Ti, are from rougher runs with fewer k-points, on the structure relaxed from parallel spins. With the two compared states relaxed and with the full k-points, the best other state lies 3.4 meV per Ti higher. The list leaves out further states, from +8.2 up.", "The electrons with a U may settle in several states, and this is the lowest that a search found in this cell. The orbitals with a U have less symmetry than the starting structure, and the atoms were free to follow. A run that starts from free atoms' orbitals, with high parallel spins, ends instead in another metallic state. That lies 4 meV per atom above the lowest state that a search of the orbitals finds, with both on a starting guess that a learned potential had relaxed and DFT hadn't.", "It is a half-metal, with its gap in the minority spin.", "The crystal comes out as a metal with its U, which suits insulators: a U favours moments, and an order of charges or orbitals that would open a gap can be missed."]}}